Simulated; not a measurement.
{"formula": "K2PbPuS4", "space_group": "P2/m", "property": "Bader charges", "method": {"name": "r²SCAN+rVV10, with Bader's analysis of the density", "program": "our DFT code", "known_error": "In our tests on over 100 crystals, our DFT code's and VASP's mean charges of an element differed by 0.01 e in the median, and by about 0.3 e at most, in perchlorates, where our DFT code's match a calculation with all the electrons."}, "notes": ["Sites are numbered by element in the order of the structure's list, and are given only where an element's atoms differ by 0.05 e or more.", "A Bader charge is not an oxidation state: in a salt it's usually smaller, and in an alloy it also counts how the atoms share the space.", "Our own script averages the atoms' charges, and gives any maximum of the density on a bond between two like atoms of a non-metal or metalloid to those atoms.", "The values leave out spin–orbit coupling.", "The remaining notes are on the crystal's structure and ground state.", "A partly filled 5f shell has several states in r²SCAN, and a calculation can end in one that is up to 0.1 eV per atom above the lowest, with another gap and another ranking of the magnetic orders.", "r²SCAN puts the filled 5f levels of plutonium too high and the empty ones too low, so the real gap may be much wider than r²SCAN's.", "r²SCAN+rVV10 can choose the wrong magnetic order, or give one to a crystal that really has none."], "caution": "The crystal's structure or ground state is in some doubt; see the notes after the results.", "structure": {"cell": {"a": 7.267, "b": 4.152, "c": 7.562, "beta": 108.1}, "sites": [["K", "1a", 0, 0, 0], ["K", "1e", 0.5, 0.5, 0], ["Pb", "1f", 0, 0.5, 0.5], ["Pu", "1g", 0.5, 0, 0.5], ["S", "2m", 0.2648, 0, 0.7099], ["S", "2n", 0.2849, 0.5, 0.2964]], "relaxed_in": "r²SCAN+rVV10", "starting_structure": "a calculated one from the Alexandria database"}, "values": {"mean_charges_e": {"K": 0.81, "Pb": 1.06, "Pu": 1.96, "S": -1.16}, "charges_of_unlike_sites_e": {"S1": -1.13, "S2": -1.18}, "mean_basin_volumes_Å3": {"K": 21.3, "Pb": 24.6, "Pu": 19.4, "S": 32.6}}, "ground_state": {"method": "r²SCAN+rVV10", "program": "our DFT code", "energy_above_hull_meV_per_atom": 0, "magnetic_order": "antiferromagnetic"}, "notes_on_the_results": {"notes": ["The remaining notes are on the crystal's structure and ground state.", "The ground state's moments on plutonium are the spins alone, without the orbital moments that spin–orbit coupling brings. The real moments on plutonium, and their order, may be quite different, or they may vanish."]}, "run_times": {"this_property": ["Our DFT code, r²SCAN+rVV10 single point with Bader charges (16 atoms, 100 k-points, spin-polarised): 46 s on 16 vCPUs (Intel Xeon)."]}}